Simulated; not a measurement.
{"formula": "HfTiNbPd", "space_group": "P4mm", "property": "relaxed structure and formation energy", "method": {"name": "r²SCAN", "program": "dft", "known_error": "On alloys and other crystals with few anions or none in our tests, it missed measured formation enthalpies by 0.05 eV per atom and volumes by 1.5% on average. Its competing phases and elements may have used any of our builds. Put on one zero, their energies agreed within 0.13 meV per atom in nine of ten, but about one magnetic run in fifty ended in another state."}, "notes": ["A learned potential took the relaxation's first steps, and DFT finished it. No distortion of lower symmetry was looked for, except any that an order of spins or orbitals brings, so the crystal may be unstable against one.", "The values with spin–orbit coupling rest on a further run, with no atom moved. All the others leave it out.", "The hull is built from a list of measured and predicted phases of these elements, in the same method. Most of those were relaxed by a learned potential and then loosely by DFT, which in a few left the potential's cell as it was.", "In our tests the cohesive energies of 22 transition metals missed by 0.4 eV per atom on average, and a compound carries its elements' errors in proportion.", "The states at the Fermi level are averaged over about 0.1 eV.", "Our list of phases has no other structure of this formula, so none was compared."], "structure": {"cell": {"a": 3.27, "c": 6.598}, "sites": [["Hf", "1a", 0, 0, 0], ["Ti", "1a", 0, 0, 0.5034], ["Nb", "1b", 0.5, 0.5, 0.2679], ["Pd", "1b", 0.5, 0.5, 0.7471]], "relaxed_in": "r²SCAN", "before_relaxation": {"source": "a calculated one from the Alexandria database", "space_group": "P4mm", "cell": {"a": 3.285, "c": 6.625}, "sites": [["Hf", "1a", 0, 0, 0], ["Ti", "1a", 0, 0, 0.5001], ["Nb", "1b", 0.5, 0.5, 0.2667], ["Pd", "1b", 0.5, 0.5, 0.7459]]}}, "values": {"formation_energy_eV_per_atom": -0.329, "energy_above_hull_meV_per_atom": 43, "cohesive_energy_eV_per_atom": 5.72, "band_gap_eV": 0.0, "states_at_fermi_level_per_eV_per_atom": 0.79, "unenhanced_sommerfeld_coefficient_mJ_per_K2_per_mol_of_atoms": 1.87, "density_g_per_cm3": 10.02, "volume_Å3_per_atom": 17.64, "magnetic_order": "none", "formation_energy_with_spin_orbit_eV_per_atom": -0.33, "band_gap_with_spin_orbit_eV": 0.0, "states_at_fermi_level_with_spin_orbit_per_eV_per_atom": 0.8, "dimensions_of_bonding": 3, "is_polar": true, "nearest_neighbours_Å": {"Ti–Nb": 2.79, "Ti–Pd": 2.82, "Hf–Pd": 2.85}, "neighbours": {"Hf": "4 Pd at 2.85 Å, 4 Nb at 2.91 Å, 4 Hf at 3.27 Å and 2 Ti at 3.28 and 3.32 Å", "Ti": "4 Nb at 2.79 Å, 4 Pd at 2.82 Å, 4 Ti at 3.27 Å and 2 Hf at 3.28 and 3.32 Å", "Nb": "4 Ti at 2.79 Å, 4 Hf at 2.91 Å, 1 Pd at 3.16 Å and 4 Nb at 3.27 Å", "Pd": "4 Ti at 2.82 Å, 4 Hf at 2.85 Å, 1 Nb at 3.16 Å and 4 Pd at 3.27 Å"}, "lowest_mixture_of_other_formulas": [{"formula": "Hf2Nb2Pd", "space_group": "I4/mmm", "share_of_atoms": 0.625, "formation_energy_eV_per_atom": -0.323, "structure_is_by_analogy": true}, {"formula": "Ti2Pd", "space_group": "I4/mmm", "share_of_atoms": 0.375, "formation_energy_eV_per_atom": -0.453, "structure_is_from": "the Materials Project"}], "energy_above_that_mixture_meV_per_atom": 43}, "notes_on_the_results": {"notes": ["The formation energy is relative to hcp Hf, ω-Ti (lower in r²SCAN than its usual form), bcc Nb and fcc Pd (ferromagnetic in r²SCAN, unlike the real metal; the moments lower that metal by about 10 meV per Pd atom).", "No lower state came from starting with parallel or opposed spins."]}, "run_times": {"relaxation_and_ground_state": ["The learned potential PET-MAD, first guess at the structure, which DFT may not use (4 atoms): 12 s on 4 vCPUs (AMD EPYC).", "r²SCAN single point, 16 runs: from 7 s (4 atoms, 512 k-points, light settings) to 35 s (8 atoms, 256 k-points, spin-polarised, light settings) on 4 vCPUs (AMD EPYC), summing to 3.7 min.", "r²SCAN relaxation (4 atoms, 512 k-points, 6 steps): 14 s on 4 vCPUs (AMD EPYC).", "r²SCAN relaxation (4 atoms, 2,800 k-points, 6 steps): 16 s on 16 vCPUs (AMD EPYC).", "r²SCAN single point with band energies (4 atoms, 576 k-points, bands at 269 k-points): 22 s on 4 vCPUs (AMD EPYC).", "r²SCAN single point with density of states (4 atoms, 2,000 k-points): 31 s on 4 vCPUs (AMD EPYC).", "r²SCAN+SOC single point with density of states (4 atoms, 2,000 k-points): 24 s on 16 vCPUs (AMD EPYC).", "Together these used 31 vCPU-minutes."]}}